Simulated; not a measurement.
{"material": "A free film of polar orthorhombic (Pca2₁) ZrO2 with (010) faces, 6 layers of cations thick, in a 2×1 cell, at its crystal's own lattice, bare, doped with 1 × (1 Al for Zr and 1 interstitial H) in the cell", "series": ["A free film of ZrO2, 6 layers of cations thick, with 4 in each, at its crystal's own lattice, doped with 1 × (1 Al for Zr and 1 interstitial H) in the cell. What changes is the phase and its face.", "A free film of a compound in the phase polar orthorhombic (Pca2₁) with (010) faces, 6 layers of cations thick, in a 2×1 cell, at its crystal's own lattice, bare, doped with 1 × (1 Al for the host's cation and 1 interstitial H) in the cell. What changes is the compound.", "A free film of polar orthorhombic (Pca2₁) ZrO2 with (010) faces, 6 layers of cations thick, in a 2×1 cell, at its crystal's own lattice, bare, doped with 1 × (a dopant's neutral group) in the cell. What changes is the dopant."], "method": "Plane-wave PAW DFT in VASP 6.6.1, with static nuclei and a 600 eV cutoff, on a neutral periodic film of Zr23AlO48H with 14 Å of vacuum and a dipole correction. It was cut from the crystal's r²SCAN+rVV10 structure (indexed on a cell of 5.273, 5.062 and 5.085 Å at 90.0°, 90.0° and 90.0°), with a face of 10.169 × 5.273 Å at 90.0°. Energies are on a 1×2 k-mesh that is shifted off Γ. Levels are on a 1×2 one with Γ, which can miss a band's edge, and so are HSE06's energies, as differences from r²SCAN+rVV10's. One-shot HSE06 is HSE06's energy and levels on r²SCAN+rVV10's orbitals, without self-consistency. There is no vibrational energy, substrate or electrode. The cell has 24 cation sites, 4 in each layer, so the dopants aren't dilute. At each depth the learned potential PET-MAD, with an electrostatic term of ours, searched their sites and surroundings, from the undoped film's r²SCAN+rVV10 structure. The dopants stay in the named layers of cations, or for an anion beside them, and anything that only balances their charge may lie about a layer further. The middle is only 2 layers under a face's, so it isn't the bulk. It is both central layers, which dopants may share, so the sign of the vacuum's step there can depend on which the search took. r²SCAN+rVV10 relaxed the lowest few, with every atom free and steps from PET-MAD, and the other functionals' values are single points on the lowest that keeps the phase, or failing that the lowest. For the solution energy the undoped film takes up 1 cation of corundum and 0.5 H2O and gives off 1 cation of monoclinic ZrO2, with molecules as free ones at 0 K. By our own mark, a doped film keeps its phase if the bonds of the half of its cations that lie furthest from the dopants are, as vectors, within 0.16 Å of the undoped film's on average.", "known_errors": ["r²SCAN+rVV10's segregation energies, against 4 estimated from annealed surfaces (Y in ZrO2 and Al2O3, Ca in MgO and Mg in Al2O3): 143% off on average (our mark is 50%), and 3 are too large in size; 4 of 4 have the right sign. This missed our marks. Their trends across dopants, and the solution energies, are unchecked.", "The crystals' ionisation energies in HSE06, one-shot or self-consistent, against 9 from photoemission on oxides and GaN: 7% off on average (our mark is 10%), and 3 are too large in size; the changes between them are 71% off (mark 50%), and 24 of 27 go the right way. This missed our marks.", "A search with twice the effort, from another seed, found a lower form, by over 0.05 eV a cell, in 3 of 35 of the dopants' depths that keep their phase. The largest gain was 1.05 eV a cell, or 70% of their mean solution energy.", "In PBEsol, Quantum ESPRESSO's energies for each area differ from VASP's by 1.1% on average, in 82 of our bare films.", "On average over the 319 of our bare ZrO2 films that had both, one-shot HSE06 differs from self-consistent HSE06 by 0.2% in the energy for each area, +0.05 eV (+0.6%) in the ionisation energy and +0.12 eV (+2.4%) in the gap.", "A dopant's own empty level may be further off. One-shot gaps are wider than self-consistent ones by 10% in TiO2, 32% in CeO2, and within 5% of them in our other compounds that had both.", "A doped film often has several nearly tied forms, and which is lowest can change the vacuum's step by 1 eV, or as much as its whole size."], "doubts": ["Some of these results are doubtful; see the notes after them."], "thickness_at_the_crystal's_density_nm": 1.52, "segregation_energy_eV_per_Al": {"about": "The film's energy with the dopants there, over that with them in its middle.", "in the top layer": {"r²SCAN+rVV10": -1.208, "r²SCAN": -1.219, "PBEsol": -1.07, "LDA": -1.122, "one-shot HSE06": -1.417, "methods_agree_on_the_sign": "yes"}, "in the second layer": {"r²SCAN+rVV10": -0.678, "r²SCAN": -0.701, "PBEsol": -0.607, "LDA": -0.668, "one-shot HSE06": -0.829, "methods_agree_on_the_sign": "yes"}}, "about_the_edges": "Against the vacuum beside each face. The film's own edges are its last filled and first empty levels, wherever in the film they lie.", "the_undoped_film's_own_edges_eV": {"r²SCAN+rVV10": {"top": {"ionisation_energy": 7.99, "electron_affinity": 3.94}, "bottom": {"ionisation_energy": 7.99, "electron_affinity": 3.94}, "gap": 4.05}, "one-shot HSE06": {"top": {"ionisation_energy": 8.76, "electron_affinity": 3.5}, "bottom": {"ionisation_energy": 8.76, "electron_affinity": 3.5}, "gap": 5.26}}, "about_the_sites": "Coordinations are Hoppe's effective ones, with their weighted bond lengths, and charges are Bader's.", "with_the_dopants": {"in the top layer": {"search": "PET-MAD relaxed 592 starts, of which 0 left the phase, and r²SCAN+rVV10 relaxed 3. Of PET-MAD's starts, 4 came from the forms that like dopants or hosts take. The others ended +0.11 and +0.21 eV from this one.", "r²SCAN+rVV10_change_in_the_bonds_far_from_them_A": 0.01, "that_change_in_each_layer_from_the_top_A": [0.27, 0.14, 0.05, 0.01, 0.0, 0.0], "solution_energy_eV_per_Al": {"r²SCAN+rVV10": -0.935, "r²SCAN": -0.902, "PBEsol": -0.779, "LDA": -0.918, "one-shot HSE06": -0.85, "methods_agree_on_the_sign": "yes"}, "change_from_the_undoped_film_in_the_top's_vacuum_over_the_bottom's_eV": {"r²SCAN+rVV10": -0.9, "r²SCAN": -0.9, "PBEsol": -0.87, "LDA": -0.89}, "the_film's_own_edges_eV": {"r²SCAN+rVV10": {"top": {"ionisation_energy": 7.09, "electron_affinity": 3.05}, "bottom": {"ionisation_energy": 7.99, "electron_affinity": 3.95}, "gap": 4.04}, "one-shot HSE06": {"top": {"ionisation_energy": 7.86, "electron_affinity": 2.6}, "bottom": {"ionisation_energy": 8.76, "electron_affinity": 3.5}, "gap": 5.26}}, "r²SCAN+rVV10_sites": [{"what": "Al", "depth_under_the_top_layer_A": 0.16, "coordination": 4.9, "bond_A": 1.844, "bader_charge_e": 2.5}, {"what": "H", "depth_under_the_top_layer_A": -1.94, "distances_to_those_before_A": [2.49]}]}, "in the second layer": {"search": "PET-MAD relaxed 623 starts, of which 2 left the phase, and r²SCAN+rVV10 relaxed 3. Of PET-MAD's starts, 3 came from the forms that like dopants or hosts take. The others ended +0.04 and +0.04 eV from this one.", "r²SCAN+rVV10_change_in_the_bonds_far_from_them_A": 0.04, "that_change_in_each_layer_from_the_top_A": [0.25, 0.35, 0.15, 0.06, 0.03, 0.01], "solution_energy_eV_per_Al": {"r²SCAN+rVV10": -0.404, "r²SCAN": -0.384, "PBEsol": -0.317, "LDA": -0.464, "one-shot HSE06": -0.262, "methods_agree_on_the_sign": "yes"}, "change_from_the_undoped_film_in_the_top's_vacuum_over_the_bottom's_eV": {"r²SCAN+rVV10": -0.17, "r²SCAN": -0.17, "PBEsol": -0.15, "LDA": -0.15}, "the_film's_own_edges_eV": {"r²SCAN+rVV10": {"top": {"ionisation_energy": 7.84, "electron_affinity": 4.16}, "bottom": {"ionisation_energy": 8.01, "electron_affinity": 4.33}, "gap": 3.68}, "one-shot HSE06": {"top": {"ionisation_energy": 8.61, "electron_affinity": 3.71}, "bottom": {"ionisation_energy": 8.78, "electron_affinity": 3.88}, "gap": 4.89}}, "r²SCAN+rVV10_sites": [{"what": "Al", "depth_under_the_top_layer_A": 2.83, "coordination": 4.9, "bond_A": 1.825, "bader_charge_e": 2.49}, {"what": "H", "depth_under_the_top_layer_A": 1.02, "distances_to_those_before_A": [2.78]}]}, "in the middle": {"search": "PET-MAD relaxed 707 starts, of which 48 left the phase, and r²SCAN+rVV10 relaxed 3. Of PET-MAD's starts, 6 came from the forms that like dopants or hosts take. The others ended +0.00 and +0.25 eV from this one.", "r²SCAN+rVV10_change_in_the_bonds_far_from_them_A": 0.13, "that_change_in_each_layer_from_the_top_A": [0.24, 0.47, 0.5, 0.33, 0.11, 0.04], "solution_energy_eV_per_Al": {"r²SCAN+rVV10": 0.274, "r²SCAN": 0.317, "PBEsol": 0.291, "LDA": 0.204, "one-shot HSE06": 0.567, "methods_agree_on_the_sign": "yes"}, "change_from_the_undoped_film_in_the_top's_vacuum_over_the_bottom's_eV": {"r²SCAN+rVV10": 0.1, "r²SCAN": 0.1, "PBEsol": 0.11, "LDA": 0.11}, "the_film's_own_edges_eV": {"r²SCAN+rVV10": {"top": {"ionisation_energy": 8.09, "electron_affinity": 4.41}, "bottom": {"ionisation_energy": 8.0, "electron_affinity": 4.32}, "gap": 3.68}, "one-shot HSE06": {"top": {"ionisation_energy": 8.86, "electron_affinity": 3.98}, "bottom": {"ionisation_energy": 8.76, "electron_affinity": 3.89}, "gap": 4.88}}, "r²SCAN+rVV10_sites": [{"what": "Al", "depth_under_the_top_layer_A": 4.61, "coordination": 4.9, "bond_A": 1.868, "bader_charge_e": 2.5}, {"what": "H", "depth_under_the_top_layer_A": 6.07, "distances_to_those_before_A": [2.19]}]}}, "r²SCAN+rVV10_structure_with_the_dopants_in_the_top_layer": {"cell_A": [[10.169, 0.0, 0.0], [0.0, 5.273, 0.0], [0.0, 0.0, 29.7]], "fractional_positions": {"H": "0.0198 0.7169 0.7650", "O": "0.4891 0.3412 0.7430; 0.1993 0.4130 0.7377; 0.0252 0.7850 0.7351; 0.7388 0.7295 0.7336; 0.2346 0.8956 0.6792; 0.7399 0.2113 0.6732; 0.9893 0.1834 0.6626; 0.5034 0.7121 0.6600; 0.4819 0.2142 0.6597; 0.2422 0.4015 0.6555; 0.0097 0.6918 0.6531; 0.7538 0.7069 0.6467; 0.7956 0.0991 0.5875; 0.3067 0.1311 0.5859; 0.0451 0.3366 0.5832; 0.5620 0.3075 0.5816; 0.5314 0.7919 0.5706; 0.2861 0.6389 0.5656; 0.0523 0.8522 0.5638; 0.8086 0.6025 0.5599; 0.2512 0.2575 0.4958; 0.5010 0.2090 0.4954; 0.7513 0.2431 0.4948; 0.0004 0.2111 0.4935; 0.5012 0.7142 0.4849; 0.2528 0.7498 0.4833; 0.0011 0.7085 0.4825; 0.7503 0.7513 0.4818; 0.3096 0.1100 0.4176; 0.5604 0.3600 0.4161; 0.7910 0.1224 0.4136; 0.0348 0.2976 0.4085; 0.0659 0.8129 0.3966; 0.5467 0.8423 0.3921; 0.8075 0.6137 0.3915; 0.3022 0.6045 0.3901; 0.4964 0.2397 0.3309; 0.2487 0.2177 0.3303; 0.7530 0.8607 0.3214; 0.9907 0.7107 0.3191; 0.9961 0.2152 0.3187; 0.5000 0.7356 0.3075; 0.2447 0.7382 0.3068; 0.7303 0.3657 0.2981; 0.2142 0.2780 0.2464; 0.4919 0.2633 0.2418; 0.9943 0.8292 0.2361; 0.7126 0.8374 0.2350", "Zr": "0.3293 0.2004 0.7102; 0.6174 0.4918 0.7022; 0.8697 0.9005 0.6925; 0.6137 0.9955 0.6234; 0.1324 0.0361 0.6206; 0.8758 0.4224 0.6197; 0.4044 0.4832 0.6128; 0.8768 0.9476 0.5305; 0.3726 0.9539 0.5294; 0.1212 0.5163 0.5294; 0.6312 0.5070 0.5270; 0.1310 0.0113 0.4516; 0.8714 0.4490 0.4490; 0.6209 0.0143 0.4481; 0.3805 0.4523 0.4474; 0.9060 0.9750 0.3652; 0.3708 0.9388 0.3580; 0.1178 0.4946 0.3557; 0.6319 0.5394 0.3557; 0.3654 0.4225 0.2825; 0.6143 0.0558 0.2773; 0.1160 0.0052 0.2764; 0.8457 0.6548 0.2687", "Al": "0.1410 0.6152 0.6944"}}, "notes_on_the_results": {"doubts": ["PET-MAD hasn't shown that the film with the dopants in the middle returns to its phase with the host's own atoms put back, so its values may include a lasting rearrangement of the host."]}, "run_times": ["a crystal's r²SCAN+rVV10 relaxation in VASP, with steps from PET-MAD, 10 runs (12 to 24 atoms): 274 to 1,537 s each on 16 vCPUs (AMD EPYC, Intel Xeon).", "a search of the faces with the learned potential PET-MAD, 4 runs (36 to 72 atoms): 146 to 364 s each on 16 vCPUs (AMD EPYC, Intel Xeon).", "a film's r²SCAN+rVV10 relaxation in VASP, with steps from PET-MAD, 14 runs (36 to 73 atoms): 512 to 1,461 s each on 16 vCPUs (AMD EPYC, Intel Xeon).", "a crystal's r²SCAN+rVV10 relaxation in VASP, with steps from PET-MAD, 3 runs (10 to 12 atoms): 330 to 446 s each on 8 vCPUs (AMD EPYC, Intel Xeon).", "a search of the dopants' sites with the learned potential PET-MAD, 12 runs (73 atoms): 150 to 443 s each on 32 vCPUs (AMD EPYC, Intel Xeon).", "a search of the dopants' sites with the learned potential PET-MAD, 7 runs (73 atoms): 36 to 132 s each on 8 vCPUs (AMD EPYC, Intel Xeon).", "a film's single points in VASP, in r²SCAN+rVV10, r²SCAN, PBEsol and the LDA, with Bader's charges by critic2, 4 runs (72 to 73 atoms): 1,605 to 1,956 s each on 16 vCPUs (AMD EPYC, Intel Xeon).", "a film's one-shot HSE06 single point in VASP, after one in r²SCAN+rVV10, 4 runs (72 to 73 atoms): 790 to 1,343 s each on 16 vCPUs (AMD EPYC, Intel Xeon).", "a crystal's single points in VASP, in r²SCAN+rVV10, r²SCAN, PBEsol and the LDA, with Bader's charges by critic2, 2 runs (10 to 24 atoms): 283 to 332 s each on 8 vCPUs (AMD EPYC).", "a crystal's one-shot HSE06 single point in VASP, after one in r²SCAN+rVV10 (24 atoms): 114 s on 16 vCPUs (Intel Xeon).", "a crystal's one-shot HSE06 single point in VASP, after one in r²SCAN+rVV10, 2 runs (10 to 12 atoms): 153 to 197 s each on 8 vCPUs (AMD EPYC).", "a crystal's single points in VASP, in r²SCAN+rVV10, r²SCAN, PBEsol and the LDA, with Bader's charges by critic2 (12 atoms): 179 s on 16 vCPUs (AMD EPYC).", "a molecule's r²SCAN+rVV10 relaxation in VASP, and its single points in the other functionals (3 atoms): 457 s on 16 vCPUs (AMD EPYC)."]}